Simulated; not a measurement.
{"formula": "Tl8PaSe6", "space_group": "R-3", "property": "band gap", "method": {"name": "HSE06, without phonons or spin–orbit coupling", "program": "dft", "known_error": "We have no test on such magnets, and in our tests on four magnetic dioxides of actinides HSE06 missed the measured gap by 0.3 eV on average."}, "notes": ["The least direct gap is taken within one spin.", "Spin–orbit coupling, which is left out, may narrow this gap.", "In our tests on 202 insulators with thallium, it took 0.15 eV off the gap in the median, and up to 1.0.", "HSE06 with spin–orbit coupling isn't set up here for magnets.", "Coordinates of k are in the reciprocal axes of the conventional cell.", "The remaining notes are on the crystal's structure and ground state.", "Few compounds of Pa have been made, so a missing competing phase is likelier than usual.", "A partly filled 5f shell has several states in r²SCAN, and a calculation can end in one that is up to 0.1 eV per atom above the lowest, with another gap and another ranking of the magnetic orders.", "r²SCAN puts the filled 5f levels of protactinium too high and the empty ones too low, so the real gap may be much wider than r²SCAN's.", "The ground state's two gaps alone don't show whether spin–orbit coupling has inverted the bands.", "r²SCAN+rVV10 can choose the wrong magnetic order, or give one to a crystal that really has none."], "caution": "The crystal's structure or ground state is in some doubt; see the notes after the results.", "values": {"band_gap_eV": 1.5, "gap_type": "between opposite spins", "valence_top_at": "Γ", "conduction_bottom_at": "zone-boundary point k = (0.5, 0, 0.5)", "least_direct_gap_eV": 1.54, "least_direct_gap_at": "zone-boundary point k = (0.5, 0, 0.5)", "band_gap_with_spin_orbit_eV": null}, "structure": {"cell": {"a": 7.678, "c": 28.05}, "sites": [["Tl", "6c", 0, 0, 0.3312], ["Tl", "18f", 0.0096, 0.3481, 0.8799], ["Pa", "3a", 0, 0, 0], ["Se", "18f", 0.0121, 0.3052, 0.0618]], "relaxed_in": "r²SCAN+rVV10", "starting_structure": "a calculated one from the Alexandria database"}, "ground_state": {"method": "r²SCAN+rVV10", "program": "dft", "energy_above_hull_meV_per_atom": 22, "band_gap_eV": 0.25, "band_gap_with_spin_orbit_eV": 0.07, "magnetic_order": "ferromagnetic", "kind_of_order_is_decided_in_this_method": false}, "notes_on_the_results": {"notes": ["The valence top is in the majority spin, and the conduction bottom in the other.", "The remaining notes are on the crystal's structure and ground state.", "The ground state's moments on protactinium are the spins alone, without the orbital moments that spin–orbit coupling brings. The real moments on protactinium, and their order, may be quite different, or they may vanish.", "The magnetic order is undecided, since the lowest states are too close to rank with confidence. The spins lie 7.7 Å or more apart and hardly couple, so they would be paramagnetic at all but the lowest temperatures."]}, "run_times": {"this_property": ["HSE06 single point with band energies, 2 runs (15 atoms, 16 k-points, bands at 5 k-points, spin-polarised): 5.7 to 7.0 min each on 16 vCPUs (Intel Xeon).", "PBEsol+U single point, 2 runs (15 atoms, 2×2×2 k-mesh, spin-polarised): 23 to 60 s each on 4 vCPUs (Intel Xeon).", "PBEsol+U search for the lowest filling of the orbitals (15 atoms, 2×2×2 k-mesh, spin-polarised, light settings): 51 s on 4 vCPUs (Intel Xeon).", "Together these used 3.5 vCPU-hours."]}}